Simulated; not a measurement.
{"formula": "GaSi2HS", "space_group": "R3m", "property": "Bader charges", "method": {"name": "r²SCAN+rVV10, with Bader's analysis of the density", "program": "our DFT code", "known_error": "In our tests on over 100 crystals, our DFT code's and VASP's mean charges of an element differed by 0.01 e in the median, and by about 0.3 e at most, in perchlorates, where our DFT code's match a calculation with all the electrons."}, "notes": ["Sites are numbered by element in the order of the structure's list, and are given only where an element's atoms differ by 0.05 e or more.", "A Bader charge is not an oxidation state: in a salt it's usually smaller, and in an alloy it also counts how the atoms share the space.", "Our own script averages the atoms' charges, and gives any maximum of the density on a bond between two like atoms of a non-metal or metalloid to those atoms.", "The remaining notes are on the crystal's structure and ground state.", "The gap in r²SCAN+rVV10 is typically 20 to 30% too narrow, by our tests."], "values": {"mean_charges_e": {"Ga": 0.91, "Si": 0.31, "H": -0.64, "S": -0.9}, "charges_of_unlike_sites_e": {"Si1": -0.09, "Si2": 0.72}, "mean_basin_volumes_Å3": {"Ga": 15.5, "Si": 18.8, "H": 13.1, "S": 30.2}}, "structure": {"cell": {"a": 3.746, "c": 23.889}, "sites": [["Ga", "3a", 0, 0, 0], ["Si", "3a", 0, 0, 0.0998], ["Si", "3a", 0, 0, 0.7998], ["H", "3a", 0, 0, 0.8623], ["S", "3a", 0, 0, 0.2916]], "relaxed_in": "r²SCAN+rVV10", "starting_structure": "a calculated one from the Alexandria database"}, "ground_state": {"method": "r²SCAN+rVV10", "program": "our DFT code", "energy_above_hull_meV_per_atom": 49, "magnetic_order": "none"}, "run_times": {"this_property": ["Our DFT code, r²SCAN+rVV10 single point with Bader charges (5 atoms, 400 k-points): 24 s on 4 vCPUs (Intel Xeon)."]}}